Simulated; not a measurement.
{"formula": "TiIrAl", "space_group": "P6_3/mmc", "property": "plasma frequency and Fermi velocity", "method": {"name": "r²SCAN", "program": "The DFT code and BoltzTraP2 26.3.1", "known_error": "In our tests on 28 metals, its plasma frequencies missed the measured ones by 13% in the median and were mostly too high, most of all in the magnets Fe and FeSn, at 1.7 and 2.6 times the measured."}, "notes": ["BoltzTraP2 interpolated the bands from 432 irreducible k-points. The sums over the Fermi surface are at 300 K, without spin–orbit coupling. The plasma frequency is Drude's, unscreened. All electrons are taken to have one mean free path λ, which isn't calculated. Correlations that make electrons heavier are left out.", "These are the figures of the magnetic order that is given, and can change much with that order."], "caution": "The crystal's structure or ground state is in some doubt; see the notes after the results.", "values": {"plasma_frequency_eV": 5.02, "rms_fermi_velocity_1e5_m_per_s": 5.58, "resistivity_times_mean_free_path_1e-16_ohm_m2": 11.7, "lowest_plasma_frequency_eV": 4.79, "highest_plasma_frequency_eV": 5.45, "resistivity_times_mean_free_path_along_best_axis_1e-16_ohm_m2": 9.71, "resistivity_times_mean_free_path_along_worst_axis_1e-16_ohm_m2": 13.0, "spin_polarisation_of_current_percent": 15}, "structure": {"cell": {"a": 4.38, "c": 5.36}, "sites": [["Ti", "2a", 0, 0, 0], ["Ir", "2c", "1/3", "2/3", 0.25], ["Al", "2d", "1/3", "2/3", 0.75]], "relaxed_in": "r²SCAN", "starting_structure": "a calculated one from the Alexandria database"}, "ground_state": {"method": "r²SCAN", "program": "dft", "energy_above_hull_meV_per_atom": 106, "magnetic_order": "ferromagnetic", "kind_of_order_is_decided_in_this_method": false}, "notes_on_the_results": {"notes": ["The plasma frequency is 4.79 eV in the ab plane and 5.45 along c, with a root mean square of 5.02.", "The resistivity times λ is 13.0 × 10⁻¹⁶ Ω m² in the ab plane and 9.71 along c, with a harmonic mean of 11.7.", "The mean plasma frequency is 3.80 eV for the majority spin and 3.28 eV for the minority spin, which add in squares. In these sums the two spins have 0.28 and 0.18 states per eV and atom, with root-mean-square velocities of 5.46 and 5.75 × 10⁵ m/s. With one relaxation time, the current's spin polarisation is 15%, in favour of the majority spin.", "The remaining notes are on the crystal's structure and ground state.", "Another structure of this formula, one from OQMD in space group P-62m, lies 89 meV per atom below the crystal.", "The magnetic order is undecided, since the lowest states are too close to rank with confidence. DFT often gives a metal weak moments that the real one lacks, so this one's may not be real."]}, "run_times": {"this_property": ["r²SCAN single point with band energies, 5 runs (6 atoms, 12×12×12 k-mesh, spin-polarised): from 6 s (bands at 80 k-points) to 13 s (bands at 320 k-points) on 16 vCPUs, summing to 54 s.", "BoltzTraP2, band interpolation and Boltzmann transport, 3 runs (6 atoms, 14 bands): from 17 s (189 irreducible k-points) to 23 s (80 irreducible k-points) on 4 vCPUs (AMD EPYC), summing to 62 s.", "Together these used 19 vCPU-minutes."]}}